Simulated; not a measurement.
{"material": "amorphous BaTiO₃ on InP", "family": "amorphous insulators on silicon, germanium and other cubic channels", "design": {"channel": "InP", "host": "Ti", "guest": "Ba", "share": 0.5, "nitrogen": 0}, "what": "one periodic stack of amorphous BaTiO₃ and InP(001), with two interfaces", "formula": "Ba27In48Ti27O93P40", "method": "A stack is periodic, with two abrupt interfaces on InP(001), and has no native oxide, interlayer, hydrogen or fixed charge. Both of the channel's faces end in In. The insulator has just enough extra anions to take the electrons of the faces' cut bonds. The insulator was melted and quenched between the faces by the learned potential PET-MAD, with every mass set to 25 u, under restraints that keep the channel whole, its back bonds free of anions, the anions apart and the film unpolarised. Then r²SCAN relaxed it for up to about eight steps at one k-point, with the channel's inner planes held, and lined up the two sides by the potentials at their atoms. The insulator's edges are medians over 6 cells of the glass alone, which PET-MAD quenched and r²SCAN relaxed. They are from PBE0 with 1/ε∞ of exact exchange, in one snapshot of PET-MAD's zero-point and 300 K vibrations. The channel's edges are HSE06's at r²SCAN's lattice, with the valence edge raised as spin–orbit coupling raises r²SCAN's. The code is our DFT code, but for the channel's lattice and spin–orbit shift and the glass's ε∞, which are VASP's.", "check_against_measurements": {"summary": "This method failed its check, against internal photoemission from one group on 12 channels and photoemission from seven groups on silicon. Between channels, a change in the insulator's conduction edge over the channel's valence edge was 0.68 eV off (root mean square), where 0.5 was allowed and predicting no change gives 0.70. A change of insulator was 0.69 eV off for electrons, against 0.64, and 0.87 for holes, against 0.92. Without silica, both were about twice as far off as predicting no change. Against internal photoemission, the conduction edges of insulators other than silica lay 0.5 eV too low on silicon, on average, and 0.5 eV too high on germanium. Barriers for holes were 0.7 eV too high on average, and Al₂O₃'s and HfO₂'s on silicon 0.9 to 2.3 eV too high. Nine of the alloy channels weren't compared, SiGe among them. The channel's gap, which the barrier for electrons subtracts, is unchecked, as are the density, the permittivity and the bonds.", "properties": {}}, "caveats": ["The potential feels no long-range field, and it sets where the ions near the interface end up, and so the interface's dipole. Melting eight pairs again in r²SCAN moved their mean barriers by up to 0.7 eV, and the standard errors leave that out.", "A stack has a gap if r²SCAN gives it over 0.3 eV at its one k-point. The others are averaged in, and the mean is unsound if they are the majority.", "By our own rule, a cell is partly crystallised if its cations' strongest Bragg peak is over half a perfect crystal's. Glassy ones have 0.15 to 0.4 of it, and some lie between.", "The hybrid's gaps of these glasses can miss those of real films by about 2 eV either way. Silica's is 9.9 eV against a measured 8.9 (Afanas'ev and Stesmans, 2000)."], "this_stack": {"electron_barrier_ev": 3.328, "hole_barrier_ev": 1.232, "r2scan_gap_at_one_k_point_ev": 1.497}, "mean_of_all_stacks": {"electron_barrier_ev": 2.608, "hole_barrier_ev": 1.951, "percent_with_a_gap": 100.0}, "partly_crystallised": false, "strongest_bragg_peak_of_the_cations": 0.188, "mean_atom_of_the_channel_faces": {"bonds_to_insulator_anions": 2.0, "bonds_to_insulator_cations": 0.25, "bonds_along_the_face": 0.0, "share_with_under_four_bonds": 0.062}, "largest_force_left_ev_angstrom": 0.047, "quench_ps": 13.8, "structure_from_learned_potential": {"lattice_angstrom": [[11.81, 0.0, 0.0], [0.0, 11.81, 0.0], [0.0, 0.0, 36.949]], "sites_fractional": [["In", 0.9952, 0.9895, 0.3945], ["In", 0.2629, 0.2735, 0.4084], ["In", 0.9925, 0.4915, 0.3927], ["In", 0.2261, 0.7232, 0.3835], ["In", 0.4871, 0.9942, 0.3963], ["In", 0.7835, 0.2783, 0.4033], ["In", 0.4814, 0.4839, 0.402], ["In", 0.7673, 0.7607, 0.4006], ["P", 0.1331, 0.3674, 0.3602], ["P", 0.3678, 0.133, 0.3625], ["P", 0.1164, 0.8711, 0.352], ["P", 0.3809, 0.6116, 0.3561], ["P", 0.6274, 0.3739, 0.3646], ["P", 0.8739, 0.1312, 0.3596], ["P", 0.6226, 0.8701, 0.3616], ["P", 0.8629, 0.6226, 0.358], ["In", 0.0016, 0.248, 0.3195], ["In", 0.251, 0.0039, 0.3194], ["In", 0.9904, 0.742, 0.317], ["In", 0.2466, 0.4932, 0.3179], ["In", 0.5011, 0.2498, 0.3214], ["In", 0.75, 0.0018, 0.3204], ["In", 0.5004, 0.7486, 0.3188], ["In", 0.7404, 0.4942, 0.3194], ["P", 0.125, 0.125, 0.2797], ["P", 0.375, 0.375, 0.2797], ["P", 0.125, 0.625, 0.2797], ["P", 0.375, 0.875, 0.2797], ["P", 0.625, 0.125, 0.2797], ["P", 0.875, 0.375, 0.2797], ["P", 0.625, 0.625, 0.2797], ["P", 0.875, 0.875, 0.2797], ["In", 0.0, 0.0, 0.2397], ["In", 0.25, 0.25, 0.2397], ["In", 0.0, 0.5, 0.2397], ["In", 0.25, 0.75, 0.2397], ["In", 0.5, 0.0, 0.2397], ["In", 0.75, 0.25, 0.2397], ["In", 0.5, 0.5, 0.2397], ["In", 0.75, 0.75, 0.2397], ["P", 0.125, 0.375, 0.1998], ["P", 0.375, 0.125, 0.1998], ["P", 0.125, 0.875, 0.1998], ["P", 0.375, 0.625, 0.1998], ["P", 0.625, 0.375, 0.1998], ["P", 0.875, 0.125, 0.1998], ["P", 0.625, 0.875, 0.1998], ["P", 0.875, 0.625, 0.1998], ["In", 0.0, 0.25, 0.1598], ["In", 0.25, 0.0, 0.1598], ["In", 0.0, 0.75, 0.1598], ["In", 0.25, 0.5, 0.1598], ["In", 0.5, 0.25, 0.1598], ["In", 0.75, 0.0, 0.1598], ["In", 0.5, 0.75, 0.1598], ["In", 0.75, 0.5, 0.1598], ["P", 0.125, 0.125, 0.1199], ["P", 0.375, 0.375, 0.1199], ["P", 0.125, 0.625, 0.1199], ["P", 0.375, 0.875, 0.1199], ["P", 0.625, 0.125, 0.1199], ["P", 0.875, 0.375, 0.1199], ["P", 0.625, 0.625, 0.1199], ["P", 0.875, 0.875, 0.1199], ["In", 0.9999, 0.999, 0.0816], ["In", 0.2488, 0.2518, 0.0788], ["In", 0.003, 0.4945, 0.0795], ["In", 0.2514, 0.7496, 0.08], ["In", 0.5013, 0.0044, 0.0793], ["In", 0.7469, 0.2517, 0.0792], ["In", 0.4979, 0.5066, 0.0795], ["In", 0.7498, 0.7465, 0.0792], ["P", 0.1179, 0.3677, 0.0356], ["P", 0.3819, 0.1362, 0.0384], ["P", 0.1265, 0.8777, 0.0422], ["P", 0.3787, 0.6343, 0.0368], ["P", 0.6226, 0.3833, 0.0396], ["P", 0.8732, 0.118, 0.0411], ["P", 0.6273, 0.877, 0.0393], ["P", 0.8769, 0.6158, 0.0397], ["In", 0.0113, 0.2111, 0.9977], ["In", 0.2434, 0.0132, 0.0035], ["In", 0.0081, 0.7435, 0.0044], ["In", 0.2525, 0.4998, 0.0011], ["In", 0.4839, 0.2828, 0.9974], ["In", 0.7852, 0.9653, 0.0007], ["In", 0.4694, 0.7991, 0.9992], ["In", 0.754, 0.4938, 0.9979], ["O", 0.5325, 0.1379, 0.7859], ["Ti", 0.5262, 0.1872, 0.578], ["O", 0.5904, 0.8862, 0.8127], ["Ba", 0.4148, 0.7908, 0.4793], ["O", 0.3735, 0.6007, 0.5172], ["O", 0.3835, 0.8572, 0.612], ["O", 0.1176, 0.4639, 0.9169], ["O", 0.3667, 0.8625, 0.6877], ["O", 0.2988, 0.2115, 0.8413], ["O", 0.9098, 0.3888, 0.684], ["Ba", 0.2763, 0.0174, 0.579], ["O", 0.0806, 0.5243, 0.6257], ["Ba", 0.5807, 0.4259, 0.9079], ["O", 0.2502, 0.4643, 0.4852], ["O", 0.187, 0.6951, 0.901], ["O", 0.8952, 0.9045, 0.7925], ["O", 0.1918, 0.3473, 0.624], ["O", 0.7797, 0.2342, 0.7269], ["Ba", 0.7903, 0.0501, 0.5682], ["O", 0.9087, 0.861, 0.9773], ["O", 0.0915, 0.5926, 0.7845], ["O", 0.6489, 0.7605, 0.6455], ["Ba", 0.9982, 0.3537, 0.4931], ["Ti", 0.0996, 0.6093, 0.929], ["Ti", 0.1147, 0.6997, 0.4545], ["Ba", 0.8382, 0.6075, 0.5265], ["Ti", 0.7523, 0.2309, 0.9443], ["Ti", 0.492, 0.5073, 0.7706], ["O", 0.5335, 0.0868, 0.7114], ["O", 0.6493, 0.2267, 0.5436], ["Ti", 0.3448, 0.3442, 0.5971], ["O", 0.0268, 0.1799, 0.7096], ["O", 0.7809, 0.7308, 0.4582], ["O", 0.8505, 0.9132, 0.6237], ["O", 0.1385, 0.5723, 0.5584], ["O", 0.7772, 0.9699, 0.487], ["Ti", 0.4109, 0.3299, 0.8374], ["O", 0.168, 0.9128, 0.641], ["O", 0.3744, 0.412, 0.8762], ["Ba", 0.1603, 0.2544, 0.7817], ["O", 0.1591, 0.9965, 0.4984], ["O", 0.3971, 0.3597, 0.4316], ["O", 0.2481, 0.3719, 0.5592], ["O", 0.4571, 0.0959, 0.5457], ["Ti", 0.4078, 0.4856, 0.4837], ["O", 0.1816, 0.2247, 0.456], ["O", 0.9077, 0.3801, 0.4248], ["Ba", 0.2854, 0.7535, 0.7435], ["O", 0.5937, 0.2468, 0.9554], ["O", 0.4915, 0.3485, 0.5782], ["O", 0.7488, 0.2527, 0.8974], ["O", 0.1331, 0.6284, 0.9786], ["Ti", 0.2905, 0.8218, 0.6491], ["O", 0.8463, 0.1402, 0.8043], ["O", 0.113, 0.8828, 0.5606], ["O", 0.9886, 0.3838, 0.5663], ["O", 0.2017, 0.4506, 0.6935], ["O", 0.3405, 0.8965, 0.9767], ["Ti", 0.2339, 0.0697, 0.8491], ["O", 0.0417, 0.8057, 0.7278], ["O", 0.3958, 0.9424, 0.765], ["Ti", 0.9204, 0.2891, 0.7194], ["O", 0.8826, 0.1691, 0.5135], ["Ba", 0.6521, 0.0972, 0.8511], ["O", 0.867, 0.5044, 0.8229], ["O", 0.6559, 0.4908, 0.6568], ["O", 0.1411, 0.12, 0.973], ["Ti", 0.9986, 0.4813, 0.7993], ["O", 0.8875, 0.0081, 0.864], ["Ti", 0.7862, 0.6632, 0.9229], ["Ba", 0.663, 0.6381, 0.7076], ["Ba", 0.3507, 0.8646, 0.9084], ["O", 0.1621, 0.0271, 0.4154], ["O", 0.5192, 0.3957, 0.5018], ["Ba", 0.5157, 0.1726, 0.4829], ["O", 0.8619, 0.8993, 0.4177], ["O", 0.0309, 0.8277, 0.4565], ["O", 0.5436, 0.8084, 0.9487], ["Ba", 0.5425, 0.5847, 0.6087], ["Ti", 0.7966, 0.7688, 0.6312], ["O", 0.7234, 0.0227, 0.9504], ["Ti", 0.2106, 0.5831, 0.5162], ["Ti", 0.9384, 0.0309, 0.8205], ["O", 0.0824, 0.4049, 0.8314], ["O", 0.1985, 0.0557, 0.8949], ["O", 0.0658, 0.586, 0.485], ["O", 0.1012, 0.0685, 0.8207], ["Ti", 0.44, 0.0919, 0.7505], ["O", 0.5763, 0.4141, 0.7425], ["O", 0.6167, 0.1107, 0.6086], ["O", 0.9702, 0.3806, 0.7595], ["O", 0.4569, 0.6208, 0.741], ["Ti", 0.1168, 0.4289, 0.5846], ["Ba", 0.0563, 0.7338, 0.6072], ["Ba", 0.6103, 0.3031, 0.6863], ["O", 0.9686, 0.0892, 0.4486], ["O", 0.6006, 0.5485, 0.8013], ["Ti", 0.8328, 0.1088, 0.474], ["Ba", 0.7153, 0.0368, 0.7563], ["Ba", 0.2203, 0.2256, 0.6805], ["O", 0.8417, 0.675, 0.7541], ["O", 0.1942, 0.745, 0.5038], ["Ba", 0.7328, 0.6995, 0.8252], ["O", 0.7878, 0.3799, 0.9568], ["O", 0.2578, 0.7467, 0.4374], ["Ba", 0.0121, 0.578, 0.7118], ["Ba", 0.987, 0.9646, 0.68], ["O", 0.7056, 0.6162, 0.9615], ["O", 0.7256, 0.1874, 0.4476], ["O", 0.8873, 0.6888, 0.6615], ["O", 0.9435, 0.6335, 0.9239], ["Ti", 0.126, 0.0822, 0.4577], ["Ti", 0.8679, 0.8512, 0.4693], ["Ti", 0.2231, 0.5072, 0.6506], ["O", 0.3759, 0.4242, 0.7987], ["O", 0.7705, 0.4108, 0.5033], ["O", 0.8249, 0.689, 0.5898], ["O", 0.3749, 0.1952, 0.6106], ["Ba", 0.8437, 0.475, 0.6234], ["O", 0.7499, 0.8056, 0.9055], ["O", 0.3644, 0.4701, 0.629], ["O", 0.3474, 0.9676, 0.843], ["O", 0.82, 0.8907, 0.7186], ["O", 0.0911, 0.6281, 0.4094], ["O", 0.74, 0.5701, 0.8883], ["O", 0.2373, 0.6687, 0.6542], ["O", 0.3191, 0.1818, 0.7406], ["Ti", 0.9061, 0.8126, 0.7504], ["Ba", 0.9827, 0.9954, 0.9245], ["O", 0.4724, 0.5794, 0.4491], ["Ba", 0.5454, 0.9514, 0.6549], ["Ba", 0.9128, 0.4156, 0.8874], ["Ba", 0.7211, 0.3549, 0.7923], ["O", 0.4721, 0.9802, 0.4488], ["Ti", 0.6436, 0.9028, 0.9266], ["Ti", 0.4392, 0.8843, 0.8094], ["Ti", 0.0906, 0.8638, 0.5151], ["Ba", 0.241, 0.2853, 0.9198], ["O", 0.6857, 0.4922, 0.5642], ["O", 0.3736, 0.7486, 0.8116], ["O", 0.5572, 0.3059, 0.8454], ["O", 0.907, 0.1853, 0.9529], ["O", 0.5556, 0.9616, 0.8941], ["O", 0.3593, 0.3857, 0.9719], ["Ba", 0.2441, 0.5783, 0.8403], ["O", 0.9326, 0.8285, 0.5156], ["Ti", 0.6543, 0.3832, 0.5318]]}, "structure_after_r2scan": {"lattice_angstrom": [[11.81, 0.0, 0.0], [0.0, 11.81, 0.0], [0.0, 0.0, 36.949]], "sites_fractional": [["In", 0.9983, 0.9901, 0.3959], ["In", 0.264, 0.2783, 0.4097], ["In", 0.9925, 0.4938, 0.3934], ["In", 0.2278, 0.7232, 0.3842], ["In", 0.49, 1.0, 0.3973], ["In", 0.785, 0.281, 0.4049], ["In", 0.4829, 0.4862, 0.4033], ["In", 0.7675, 0.7641, 0.402], ["P", 0.1335, 0.3695, 0.3609], ["P", 0.3681, 0.137, 0.3632], ["P", 0.1181, 0.8722, 0.3529], ["P", 0.3818, 0.6116, 0.3565], ["P", 0.6289, 0.376, 0.3654], ["P", 0.8756, 0.1322, 0.3609], ["P", 0.6226, 0.8718, 0.3622], ["P", 0.8631, 0.6257, 0.3589], ["In", 0.0022, 0.2485, 0.3201], ["In", 0.2523, 0.0051, 0.32], ["In", 0.9919, 0.7433, 0.3176], ["In", 0.2471, 0.494, 0.3182], ["In", 0.5025, 0.2514, 0.3218], ["In", 0.7518, 0.0034, 0.3211], ["In", 0.5012, 0.7496, 0.3191], ["In", 0.742, 0.4959, 0.3199], ["P", 0.125, 0.125, 0.2797], ["P", 0.375, 0.375, 0.2797], ["P", 0.125, 0.625, 0.2797], ["P", 0.375, 0.875, 0.2797], ["P", 0.625, 0.125, 0.2797], ["P", 0.875, 0.375, 0.2797], ["P", 0.625, 0.625, 0.2797], ["P", 0.875, 0.875, 0.2797], ["In", 0.0, 0.0, 0.2397], ["In", 0.25, 0.25, 0.2397], ["In", 0.0, 0.5, 0.2397], ["In", 0.25, 0.75, 0.2397], ["In", 0.5, 0.0, 0.2397], ["In", 0.75, 0.25, 0.2397], ["In", 0.5, 0.5, 0.2397], ["In", 0.75, 0.75, 0.2397], ["P", 0.125, 0.375, 0.1998], ["P", 0.375, 0.125, 0.1998], ["P", 0.125, 0.875, 0.1998], ["P", 0.375, 0.625, 0.1998], ["P", 0.625, 0.375, 0.1998], ["P", 0.875, 0.125, 0.1998], ["P", 0.625, 0.875, 0.1998], ["P", 0.875, 0.625, 0.1998], ["In", 0.0, 0.25, 0.1598], ["In", 0.25, 0.0, 0.1598], ["In", 0.0, 0.75, 0.1598], ["In", 0.25, 0.5, 0.1598], ["In", 0.5, 0.25, 0.1598], ["In", 0.75, 0.0, 0.1598], ["In", 0.5, 0.75, 0.1598], ["In", 0.75, 0.5, 0.1598], ["P", 0.125, 0.125, 0.1199], ["P", 0.375, 0.375, 0.1199], ["P", 0.125, 0.625, 0.1199], ["P", 0.375, 0.875, 0.1199], ["P", 0.625, 0.125, 0.1199], ["P", 0.875, 0.375, 0.1199], ["P", 0.625, 0.625, 0.1199], ["P", 0.875, 0.875, 0.1199], ["In", 0.9996, 0.9991, 0.0815], ["In", 0.249, 0.2513, 0.0784], ["In", 0.0035, 0.4942, 0.0794], ["In", 0.2522, 0.7485, 0.0798], ["In", 0.5025, 0.0031, 0.0791], ["In", 0.7468, 0.2518, 0.0793], ["In", 0.4979, 0.5062, 0.0795], ["In", 0.7502, 0.7459, 0.0791], ["P", 0.1161, 0.3655, 0.0359], ["P", 0.3836, 0.1358, 0.0387], ["P", 0.127, 0.8774, 0.0428], ["P", 0.3783, 0.6323, 0.0369], ["P", 0.6235, 0.3834, 0.0402], ["P", 0.8722, 0.1184, 0.0417], ["P", 0.6273, 0.8752, 0.0396], ["P", 0.8773, 0.616, 0.0401], ["In", 0.0096, 0.2087, 0.9973], ["In", 0.2434, 0.0133, 0.0042], ["In", 0.0087, 0.7432, 0.0048], ["In", 0.2509, 0.497, 0.0016], ["In", 0.4844, 0.2838, 0.9979], ["In", 0.7858, 0.9657, 0.0011], ["In", 0.4681, 0.7972, 0.9996], ["In", 0.7565, 0.4918, 0.9983], ["O", 0.5309, 0.1353, 0.7869], ["Ti", 0.5299, 0.1959, 0.5797], ["O", 0.5869, 0.8832, 0.8151], ["Ba", 0.4182, 0.794, 0.4785], ["O", 0.3751, 0.607, 0.5172], ["O", 0.3838, 0.8647, 0.6129], ["O", 0.1155, 0.4605, 0.9194], ["O", 0.3685, 0.8669, 0.6883], ["O", 0.2932, 0.2102, 0.843], ["O", 0.9106, 0.394, 0.6837], ["Ba", 0.2768, 0.0259, 0.5805], ["O", 0.0831, 0.5299, 0.6266], ["Ba", 0.5795, 0.4227, 0.906], ["O", 0.2504, 0.4693, 0.4862], ["O", 0.1881, 0.691, 0.9025], ["O", 0.8912, 0.9044, 0.7931], ["O", 0.1948, 0.3537, 0.6263], ["O", 0.7816, 0.237, 0.7269], ["Ba", 0.791, 0.0551, 0.5686], ["O", 0.9111, 0.8633, 0.9786], ["O", 0.0909, 0.5956, 0.7849], ["O", 0.65, 0.766, 0.6443], ["Ba", 0.0024, 0.3592, 0.4944], ["Ti", 0.0992, 0.6067, 0.9303], ["Ti", 0.1148, 0.7048, 0.4548], ["Ba", 0.8395, 0.6156, 0.5257], ["Ti", 0.7535, 0.2303, 0.945], ["Ti", 0.4946, 0.5081, 0.7715], ["O", 0.5315, 0.0917, 0.712], ["O", 0.6502, 0.2346, 0.5443], ["Ti", 0.3473, 0.3475, 0.5999], ["O", 0.0323, 0.1866, 0.7117], ["O", 0.7821, 0.7366, 0.46], ["O", 0.8514, 0.9213, 0.6238], ["O", 0.1458, 0.5762, 0.5592], ["O", 0.7788, 0.9767, 0.4882], ["Ti", 0.4074, 0.3277, 0.8372], ["O", 0.1685, 0.9199, 0.6421], ["O", 0.3719, 0.4099, 0.8763], ["Ba", 0.15, 0.2487, 0.7818], ["O", 0.1583, 0.0058, 0.4992], ["O", 0.3971, 0.3646, 0.4335], ["O", 0.2512, 0.3715, 0.5614], ["O", 0.4589, 0.1033, 0.548], ["Ti", 0.408, 0.491, 0.4842], ["O", 0.1816, 0.2311, 0.4572], ["O", 0.9099, 0.3826, 0.4263], ["Ba", 0.285, 0.7534, 0.7428], ["O", 0.5964, 0.2501, 0.9567], ["O", 0.4938, 0.3551, 0.581], ["O", 0.7483, 0.2553, 0.8985], ["O", 0.1324, 0.6265, 0.9801], ["Ti", 0.2909, 0.8279, 0.6498], ["O", 0.8439, 0.1398, 0.8059], ["O", 0.1169, 0.8874, 0.561], ["O", 0.993, 0.3881, 0.5677], ["O", 0.2039, 0.4581, 0.6952], ["O", 0.3389, 0.8946, 0.978], ["Ti", 0.2314, 0.0673, 0.85], ["O", 0.039, 0.8093, 0.7281], ["O", 0.3956, 0.9414, 0.7654], ["Ti", 0.9215, 0.2939, 0.7189], ["O", 0.884, 0.1748, 0.5146], ["Ba", 0.6482, 0.0928, 0.8508], ["O", 0.8669, 0.5077, 0.8232], ["O", 0.6576, 0.4957, 0.6567], ["O", 0.1413, 0.1196, 0.9739], ["Ti", 0.9976, 0.4844, 0.799], ["O", 0.8812, 0.0039, 0.865], ["Ti", 0.7858, 0.6619, 0.9236], ["Ba", 0.6638, 0.6442, 0.7069], ["Ba", 0.35, 0.8628, 0.9087], ["O", 0.1651, 0.0321, 0.4163], ["O", 0.5207, 0.403, 0.5026], ["Ba", 0.5128, 0.1794, 0.4846], ["O", 0.8609, 0.904, 0.4183], ["O", 0.0317, 0.8338, 0.4562], ["O", 0.5407, 0.8052, 0.9494], ["Ba", 0.5426, 0.5874, 0.6087], ["Ti", 0.7978, 0.7761, 0.6304], ["O", 0.7167, 0.0198, 0.9522], ["Ti", 0.2119, 0.5907, 0.5162], ["Ti", 0.9338, 0.0286, 0.8217], ["O", 0.0803, 0.406, 0.8312], ["O", 0.199, 0.0534, 0.8962], ["O", 0.0656, 0.5931, 0.4861], ["O", 0.096, 0.0653, 0.8231], ["Ti", 0.4384, 0.0917, 0.7512], ["O", 0.5798, 0.4161, 0.7433], ["O", 0.6228, 0.1224, 0.6103], ["O", 0.9669, 0.3838, 0.7595], ["O", 0.4613, 0.6245, 0.7429], ["Ti", 0.1214, 0.4337, 0.5858], ["Ba", 0.0581, 0.739, 0.6079], ["Ba", 0.6118, 0.3083, 0.6857], ["O", 0.9685, 0.0942, 0.4492], ["O", 0.5998, 0.545, 0.8041], ["Ti", 0.8333, 0.1159, 0.475], ["Ba", 0.7149, 0.0436, 0.755], ["Ba", 0.2284, 0.2308, 0.6823], ["O", 0.839, 0.6781, 0.7543], ["O", 0.1959, 0.7519, 0.5039], ["Ba", 0.7334, 0.6998, 0.8247], ["O", 0.7987, 0.3749, 0.9593], ["O", 0.2587, 0.7486, 0.4379], ["Ba", 0.011, 0.5825, 0.711], ["Ba", 0.9866, 0.9704, 0.6803], ["O", 0.7075, 0.6155, 0.9628], ["O", 0.7239, 0.1945, 0.4494], ["O", 0.8867, 0.6963, 0.6612], ["O", 0.9435, 0.6349, 0.9258], ["Ti", 0.1258, 0.089, 0.4581], ["Ti", 0.869, 0.8584, 0.4697], ["Ti", 0.2257, 0.5122, 0.6521], ["O", 0.377, 0.4253, 0.7994], ["O", 0.7761, 0.416, 0.5034], ["O", 0.8291, 0.696, 0.5892], ["O", 0.3797, 0.1998, 0.614], ["Ba", 0.8447, 0.4828, 0.623], ["O", 0.7477, 0.8039, 0.9066], ["O", 0.3684, 0.4734, 0.6318], ["O", 0.3455, 0.9661, 0.8439], ["O", 0.8171, 0.8944, 0.7186], ["O", 0.0917, 0.6302, 0.4101], ["O", 0.7413, 0.5674, 0.8894], ["O", 0.2381, 0.675, 0.6555], ["O", 0.3153, 0.1808, 0.7433], ["Ti", 0.903, 0.8159, 0.7502], ["Ba", 0.984, 0.9903, 0.9239], ["O", 0.4731, 0.585, 0.4496], ["Ba", 0.546, 0.9578, 0.6548], ["Ba", 0.9137, 0.416, 0.8868], ["Ba", 0.7216, 0.3548, 0.7925], ["O", 0.4758, 0.986, 0.4499], ["Ti", 0.6408, 0.9009, 0.9277], ["Ti", 0.4368, 0.8826, 0.8098], ["Ti", 0.0927, 0.871, 0.5156], ["Ba", 0.2418, 0.2826, 0.9191], ["O", 0.6869, 0.4996, 0.5636], ["O", 0.3694, 0.7479, 0.8124], ["O", 0.5528, 0.3013, 0.8464], ["O", 0.9046, 0.1738, 0.9537], ["O", 0.5519, 0.963, 0.8962], ["O", 0.3579, 0.384, 0.9731], ["Ba", 0.244, 0.5779, 0.8394], ["O", 0.9355, 0.8363, 0.5159], ["Ti", 0.6585, 0.3901, 0.5314]]}, "definitions": "The barrier for holes is the channel's valence edge less the insulator's, and that for electrons is the insulator's conduction edge less the channel's. By our own rule, the glass's valence edge passes over one filled level for every 20 anions, which in oxides usually puts it 0.2 to 0.7 eV under the highest, and with nitrogen can put it further. Its conduction edge passes over up to as many empty levels that are spread over fewer than ten atoms.", "run_times": ["r²SCAN and HSE06 on the channel's crystal in our DFT code (8 atoms): 28 s on 16 vCPUs (AMD EPYC).", "melt, quench and vibrations of the glass with PET-MAD, 6 runs (100 atoms): 1,839 to 3,179 s each on 4 vCPUs (AMD EPYC).", "r²SCAN relaxation of the glass in our DFT code, 6 runs (100 atoms): 161 to 1,033 s each on 16 vCPUs (AMD EPYC, Intel Xeon).", "levels of the glass in our DFT code, once with HSE06 and twice with dielectric-dependent PBE0, 6 runs (100 atoms): 462 to 707 s each on 16 vCPUs (AMD EPYC, Intel Xeon).", "melt and quench of the insulator on the channel with PET-MAD, 10 runs (235 atoms): 760 to 1,197 s each on 16 vCPUs (AMD EPYC, Intel Xeon).", "r²SCAN relaxation of the stack in our DFT code, 10 runs (235 atoms): 251 to 952 s each on 16 vCPUs (AMD EPYC, Intel Xeon)."]}